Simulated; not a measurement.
{"formula": "CaTiSiO5", "space_group": "C2/c", "property": "the elastic constants, and the bulk, shear and Young's moduli", "method": {"name": "small strains, starting from the crystal as relaxed in BLYP", "program": "our DFT code", "run_in": "BLYP", "as_run": ["Our DFT code strained the relaxed crystal, in BLYP."], "by_quantity": ["bulk modulus: BLYP, Hill's mean"], "in_general": "The cell is strained slightly along each independent direction, its atoms are relaxed, and the elastic constants are read from the stresses, in the ground state's own method and magnetic order. The moduli are Hill's means for a dense polycrystal at 0 K. They say how a perfect crystal gives at first, and nothing of when it yields or breaks. Our DFT code, VASP or ABINIT gives the forces and stresses, and our own scripts fit the constants to them. Outside our DFT code they also relax the atoms, and they correct VASP's stress for its cutoff."}, "notes": ["Our DFT code strained the relaxed crystal, in BLYP."], "structure": {"cell": {"a": 6.741, "b": 8.819, "c": 7.187, "beta": 114.35}, "sites": [["Ca", "4e", 0, 0.3263, 0.25], ["Ti", "4a", 0, 0, 0], ["Si", "4e", 0, 0.6786, 0.25], ["O", "4e", 0, 0.0675, 0.25], ["O", "8f", 0.0949, 0.2152, 0.6142], ["O", "8f", 0.1867, 0.4385, 0.9036]], "relaxed_in": "BLYP", "starting_structure": "a calculated one from the Materials Project"}, "values": {"bulk_modulus_in_GPa": 116, "shear_modulus_in_GPa": 71, "Young's_modulus_in_GPa": 177}, "notes_on_the_results": {"notes": ["Elastic constants in GPa (atoms relaxed under strains of about 1%, x along a and y in the plane of a and b): C₁₁ = 158, C₁₂ = 71.7, C₁₃ = 57.1, C₂₂ = 289, C₂₃ = 81.0, C₃₃ = 231, C₄₄ = 56.6, C₅₅ = 94.3, C₆₆ = 71.0, C₁₅ = 32.8, C₂₅ = 7.0, C₃₅ = −16.1, C₄₆ = 15.2.", "A polycrystal, by Hill's mean: bulk modulus 116 GPa, shear modulus 71.2 GPa, Young's modulus 177 GPa, Poisson's ratio 0.25."]}, "run_times": {"this_calculation": ["Our DFT code, BLYP relaxation in a fixed cell for the elastic constants, 9 runs (16 atoms, 96 k-points): from 3 s (1 step) to 27 s (6 steps) on 16 vCPUs, summing to 98 s."]}}